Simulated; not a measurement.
{"formula": "CaMg4Ag2", "space_group": "Cmmm", "property": "plasma frequency and Fermi velocity", "method": {"name": "r²SCAN", "program": "The DFT code and BoltzTraP2 26.3.1", "known_error": "In our tests on 28 metals, its plasma frequencies missed the measured ones by 13% in the median and were mostly too high, most of all in the magnets Fe and FeSn, at 1.7 and 2.6 times the measured."}, "notes": ["BoltzTraP2 interpolated the bands from 1452 irreducible k-points. The sums over the Fermi surface are at 300 K, without spin–orbit coupling. The plasma frequency is Drude's, unscreened. All electrons are taken to have one mean free path λ, which isn't calculated. Correlations that make electrons heavier are left out."], "values": {"plasma_frequency_eV": 6.53, "rms_fermi_velocity_1e5_m_per_s": 9.34, "resistivity_times_mean_free_path_1e-16_ohm_m2": 11.3, "lowest_plasma_frequency_eV": 6.06, "highest_plasma_frequency_eV": 6.78, "resistivity_times_mean_free_path_along_best_axis_1e-16_ohm_m2": 10.3, "resistivity_times_mean_free_path_along_worst_axis_1e-16_ohm_m2": 13.1}, "structure": {"cell": {"a": 4.351, "b": 16.89, "c": 4.407}, "sites": [["Ca", "2a", 0, 0, 0], ["Mg", "4i", 0, 0.3205, 0], ["Mg", "4j", 0, 0.1808, 0.5], ["Ag", "4j", 0, 0.4202, 0.5]], "relaxed_in": "r²SCAN", "starting_structure": "a calculated one from the Alexandria database"}, "ground_state": {"method": "r²SCAN", "program": "dft", "energy_above_hull_meV_per_atom": 53, "magnetic_order": "none"}, "notes_on_the_results": {"notes": ["The plasma frequency is 6.78 eV along c, 6.72 along a and 6.06 along b, with a root mean square of 6.53. On their own k-mesh, these sums have 0.43 states per eV and atom at the Fermi level.", "The resistivity times λ is 10.3 × 10⁻¹⁶ Ω m² along c, 10.7 along a and 13.1 along b, with a harmonic mean of 11.3.", "The remaining notes are on the crystal's structure and ground state.", "Another structure of this formula, one from Alexandria in space group P4_2/mnm, lies 42 meV per atom below the crystal."]}, "run_times": {"this_property": ["r²SCAN single point with band energies (7 atoms, 270 k-points, bands at 112 k-points): 20 s on 4 vCPUs (Intel Xeon).", "r²SCAN single point with band energies, 6 runs (7 atoms, 270 k-points): from 5 s (bands at 224 k-points) to 14 s (bands at 572 k-points) on 16 vCPUs, summing to 56 s.", "BoltzTraP2, band interpolation and Boltzmann transport, 4 runs (7 atoms, 6 bands): from 18 s (112 irreducible k-points) to 21 s (1,452 irreducible k-points) on 4 vCPUs (Intel Xeon), summing to 76 s.", "Together these used 21 vCPU-minutes."]}}